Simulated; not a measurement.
{"material": "amorphous Si₁₉In₁₄As₇Se₆₀", "family": "selector and phase-change alloys", "design": {"base": "Se", "second": "Si", "second_percent": 19, "third": "As", "third_percent": 7, "fourth": "In", "fourth_percent": 14}, "nominal_atomic_percent": {"As": 7.0, "In": 14.0, "Se": 60.0, "Si": 19.0}, "method": "One cell of this glass, which learned potentials quenched from the melt and DFT then relaxed. One cell's values scatter about the glass's. The melts were cooled under a load, which was chosen to bring six trial glasses near their measured densities. So fast a quench leaves more disorder than a real glass has, and the composition may really crystallise or unmix. VASP then calculated the cells in r²SCAN+rVV10 at one k-point, without spin. A cell counts as relaxed if no force is over 0.15 eV/Å. A learned potential proposes how the ions follow a strain or a field, and directions in which it slides are pinned. That can leave one cell's modulus a fifth too high. The moduli are Voigt's averages, an upper bound. Neighbours are counted within 0.4 Å of the sum of their covalent radii but not across four-membered rings, and their means are over the atoms. The mean bond length averages each kind of bond's median. The formation energy is from the elements' crystals and molecules, whose runs had their own cutoff and k-meshes, with no correction. The electrons' responses are plain r²SCAN's. The spectrum is of independent electrons on a finer mesh, with the empty bands raised by HSE06's shift. Tauc's line is fitted where α is 100,000 to 400,000 per cm. The index is at 1550 nm, from that spectrum alone. The index leaves out the defects' absorption, below the Tauc gap or under 0.25 eV in r²SCAN. A nearly gapless cell's index can be a fifth from the others'.", "check_against_measurements": {"summary": "Against measurements on chalcogenide films and glasses, this method's mean error, and its root-mean-square error in a change, were: density 3% low and 4% (32 cases, and 1 with no value); Young's modulus 14% low and 20% (32 cases); index 7% high and 11% (18 cases); dielectric constant κ 4% high and 24% (8 cases, and 2 with no value); Tauc gap 22% low and 29% (27 cases). Over amorphous materials of all sorts, they were 1% high and 2% for 50 bond lengths, and 1% high and 13% for 53 coordination numbers. Between like materials the Tauc gap did no better than predicting no change. There were too few cases to judge dielectric constant κ. No formation energy or thermal conductivity was compared.", "properties": {"density": {"bar": "met", "least_change_taken_as_resolved": "10%"}, "Young's modulus": {"bar": "missed, with an error in a change of 20%, against a bar of 13% and 44% for predicting no change", "least_change_taken_as_resolved": "22%"}, "refractive index": {"bar": "missed, with an error in a change of 11%, against a bar of 3.5% and 22% for predicting no change", "least_change_taken_as_resolved": "13%"}, "mean bond length": {"bar": "missed, with an error in a change of 2.7% among films, against a bar of 2% and 22% for predicting no change", "least_change_taken_as_resolved": "4%"}, "mean coordination number": {"bar": "missed, with an error in a change of 13% (15% among films), against a bar of 10% and 69% for predicting no change", "least_change_taken_as_resolved": "17%"}}, "failed": {"Tauc gap, between like materials": "an error in a change of 29%, against a bar of 9% and 24% for predicting no change"}}, "atoms_in_the_cell": {"As": 7, "In": 13, "Se": 59, "Si": 19}, "density_g_per_cm3": 4.059, "youngs_modulus_gpa": 16.932, "mean_coordination": 2.898, "mean_bond_length_angstrom": 2.442, "formation_energy_ev_per_atom": -0.405, "static_dielectric_constant": 8.811, "refractive_index": 2.371, "tauc_gap_ev": 2.053, "bulk_modulus_gpa": 12.3, "shear_modulus_gpa": 6.663, "electronic_dielectric_constant": 5.531, "hse06_gap_between_levels_at_gamma_ev": 2.071, "failures": [], "structure_from_the_learned_potential": {"cubic_cell_side_angstrom": 14.249, "positions_angstrom": {"As": [[12.906, 9.944, 12.509], [14.147, 10.649, 0.32], [10.928, 5.868, 2.266], [13.191, 10.667, 6.58], [14.025, 11.138, 4.28], [10.308, 13.141, 4.201], [12.945, 4.88, 7.263]], "In": [[7.352, 9.085, 12.259], [3.127, 5.616, 1.121], [5.629, 12.522, 2.222], [12.461, 13.108, 9.801], [11.873, 2.018, 2.53], [9.787, 7.947, 5.437], [5.851, 2.425, 6.403], [11.817, 0.309, 5.843], [8.803, 4.666, 5.271], [2.413, 12.466, 8.101], [6.003, 7.93, 2.306], [7.854, 13.053, 12.339], [2.146, 3.99, 6.268]], "Se": [[4.813, 1.895, 12.894], [6.291, 12.726, 10.35], [2.871, 9.482, 5.038], [4.788, 9.396, 12.059], [0.32, 6.679, 7.096], [8.896, 10.924, 13.497], [8.89, 10.306, 5.911], [2.396, 1.945, 1.588], [4.998, 0.677, 8.008], [2.736, 4.138, 8.778], [7.299, 10.438, 2.365], [2.784, 5.947, 4.672], [9.886, 4.51, 0.527], [6.092, 5.01, 6.049], [13.088, 5.596, 12.81], [9.792, 0.517, 2.555], [8.809, 6.589, 3.278], [5.766, 12.055, 5.232], [6.033, 0.84, 2.232], [9.581, 6.107, 7.212], [3.754, 7.391, 8.084], [13.279, 0.828, 11.174], [0.666, 5.101, 1.659], [11.282, 1.936, 7.772], [8.322, 8.451, 9.968], [1.744, 13.618, 13.573], [11.349, 4.202, 3.951], [4.371, 10.793, 8.386], [12.927, 2.253, 0.24], [9.661, 5.093, 11.168], [13.202, 4.196, 9.564], [6.921, 7.201, 14.116], [13.391, 12.987, 7.365], [8.551, 13.448, 7.526], [2.358, 13.311, 5.668], [10.831, 10.195, 2.146], [5.461, 4.95, 2.277], [10.386, 7.902, 13.138], [5.536, 12.669, 13.79], [11.901, 7.799, 9.697], [6.179, 8.108, 4.893], [10.258, 12.005, 10.463], [3.845, 2.476, 4.697], [1.467, 3.075, 12.621], [8.048, 2.026, 9.526], [14.048, 3.036, 6.159], [3.625, 8.303, 1.233], [3.151, 11.859, 2.472], [3.742, 5.769, 12.852], [14.032, 8.586, 1.535], [0.041, 11.458, 11.065], [1.156, 7.088, 10.683], [12.325, 7.778, 4.714], [8.336, 2.032, 5.523], [8.208, 1.083, 13.4], [0.895, 10.128, 8.049], [13.673, 0.56, 3.866], [11.529, 13.187, 13.891], [2.405, 14.135, 10.032]], "Si": [[3.024, 9.388, 7.307], [9.126, 1.396, 7.629], [10.818, 5.636, 13.045], [12.715, 9.414, 3.22], [12.274, 11.798, 1.3], [7.023, 10.191, 4.629], [0.775, 13.672, 11.527], [4.559, 4.658, 4.328], [12.557, 12.803, 3.402], [2.715, 1.467, 13.64], [6.951, 0.067, 8.946], [1.898, 6.229, 8.697], [13.302, 6.202, 10.602], [3.502, 11.647, 4.668], [6.132, 0.59, 14.237], [10.986, 11.433, 12.54], [10.014, 7.344, 10.903], [4.707, 7.672, 13.502], [0.715, 3.136, 0.557]]}}, "structure_relaxed_by_dft": {"cubic_cell_side_angstrom": 14.341, "positions_angstrom": {"As": [[12.974, 10.016, 12.633], [14.246, 10.741, 0.329], [11.031, 5.903, 2.31], [13.26, 10.772, 6.577], [14.122, 11.227, 4.29], [10.394, 13.196, 4.204], [13.05, 4.846, 7.289]], "In": [[7.409, 9.131, 12.406], [3.138, 5.614, 1.183], [5.644, 12.572, 2.204], [12.54, 13.156, 9.869], [11.926, 2.03, 2.548], [9.809, 8.016, 5.446], [5.914, 2.405, 6.416], [11.863, 0.3, 5.881], [8.878, 4.69, 5.311], [2.445, 12.586, 8.104], [6.044, 7.924, 2.356], [7.879, 13.095, 12.447], [2.187, 4.029, 6.296]], "Se": [[4.792, 1.902, 12.987], [6.349, 12.808, 10.406], [2.882, 9.571, 5.063], [4.835, 9.418, 12.174], [0.333, 6.651, 7.095], [8.974, 10.983, 13.628], [8.934, 10.405, 5.915], [2.401, 2.034, 1.597], [5.033, 0.691, 8.071], [2.791, 4.187, 8.823], [7.312, 10.471, 2.368], [2.838, 5.967, 4.643], [10.019, 4.568, 0.541], [6.175, 5.015, 6.072], [13.2, 5.657, 12.873], [9.85, 0.495, 2.554], [8.891, 6.626, 3.287], [5.782, 12.136, 5.223], [5.985, 0.822, 2.21], [9.674, 6.165, 7.236], [3.734, 7.453, 8.069], [13.411, 0.804, 11.209], [0.626, 5.158, 1.652], [11.344, 1.938, 7.828], [8.414, 8.56, 10.091], [1.694, 13.745, 13.704], [11.425, 4.225, 3.995], [4.393, 10.869, 8.402], [13.004, 2.265, 0.254], [9.73, 5.18, 11.28], [13.298, 4.224, 9.629], [6.958, 7.222, 14.231], [13.483, 13.075, 7.405], [8.601, 13.54, 7.564], [2.385, 13.427, 5.662], [10.923, 10.289, 2.151], [5.54, 4.986, 2.292], [10.495, 7.976, 13.25], [5.535, 12.723, 13.854], [11.994, 7.859, 9.782], [6.247, 8.158, 4.953], [10.307, 12.113, 10.583], [3.892, 2.503, 4.716], [1.435, 3.105, 12.714], [8.088, 2.039, 9.555], [14.199, 2.983, 6.242], [3.647, 8.314, 1.297], [3.142, 11.939, 2.474], [3.691, 5.819, 12.977], [14.136, 8.68, 1.578], [0.029, 11.506, 11.148], [1.158, 7.131, 10.695], [12.384, 7.901, 4.77], [8.411, 2.031, 5.536], [8.202, 1.062, 13.483], [0.894, 10.254, 8.073], [13.74, 0.577, 3.889], [11.599, 13.28, 14.008], [2.51, 14.075, 10.197]], "Si": [[3.015, 9.481, 7.338], [9.18, 1.396, 7.661], [10.928, 5.71, 13.135], [12.796, 9.506, 3.252], [12.367, 11.892, 1.304], [7.056, 10.253, 4.646], [0.791, 13.719, 11.617], [4.631, 4.682, 4.352], [12.651, 12.906, 3.415], [2.689, 1.501, 13.739], [6.998, 0.067, 8.996], [1.912, 6.259, 8.717], [13.396, 6.234, 10.654], [3.516, 11.734, 4.672], [6.112, 0.566, 14.306], [11.059, 11.517, 12.652], [10.107, 7.435, 11.006], [4.721, 7.695, 13.634], [0.685, 3.186, 0.566]]}}, "run_times": ["melt and quench on a learned NEP in LAMMPS, and an anneal on PET-MAD-S 1.6, 6 runs (98 to 102 atoms): 1,033 to 1,262 s each on 4 vCPUs (AMD EPYC).", "r²SCAN+rVV10 relaxation in VASP, 6 runs (98 to 102 atoms): 367 to 1,072 s each on 16 vCPUs (AMD EPYC, Intel Xeon).", "r²SCAN response to a field in VASP, 4 runs (98 to 102 atoms): 942 to 2,856 s each on 16 vCPUs (AMD EPYC, Intel Xeon).", "r²SCAN+rVV10 force constants in VASP, 4 runs (98 to 102 atoms): 541 to 968 s each on 16 vCPUs (AMD EPYC).", "r²SCAN+rVV10 elastic constants in VASP, 6 runs (98 to 102 atoms): 629 to 1,277 s each on 16 vCPUs (AMD EPYC, Intel Xeon).", "HSE06 levels in VASP, 4 runs (98 to 102 atoms): 155 to 253 s each on 16 vCPUs (AMD EPYC, Intel Xeon).", "r²SCAN optical spectrum in VASP, 4 runs (98 to 102 atoms): 356 to 568 s each on 16 vCPUs (AMD EPYC, Intel Xeon)."]}